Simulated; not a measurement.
{"formula": "Li2SnS3", "space_group": "C2/c", "property": "surface energy and band edges", "of": {"face": "(1 0 1)", "termination": "Li2SnS3, with Li2SnS3 at 2.63 Å beneath it as cut"}, "method": {"name": "r²SCAN on a slab, with HSE06 for the band edges that are marked so", "program": "dft", "known_error": "In our tests on ten faces, ionisation energies were on average 0.4 eV off in HSE06 and 0.8 in r²SCAN, and up to 1.1 and 1.7 too low (MgO), and seven faces' affinities 0.3 and 0.4 eV off on average, and up to 0.9 and 1.2; the surface energy is untested."}, "notes": ["The cut breaks 9.6 Li–S (2.56 to 2.74 Å) and 4.8 Sn–S (2.55 to 2.56 Å) bonds per nm², for the two new faces together.", "The slab is bare and stoichiometric. A learned potential (PET-OMat) chose its cut and starting positions, from which r²SCAN relaxed it, with its middle held. A reconstruction may have been missed.", "The values leave out spin–orbit coupling.", "The remaining notes are on the crystal's structure and ground state.", "The crystal lies 8 meV per atom above another structure of this formula, one built by analogy with a form of Li₂SnSe₃, in space group Cc.", "A real form can lie above another if it is made at high pressure or temperature. DFT can also misrank two forms, as r²SCAN puts rutile above anatase, and hcp Co above bcc.", "The gap in r²SCAN is typically 20 to 30% too narrow, by our tests."], "values": {"surface_energy_J_per_m2": 0.35, "ionisation_energy_eV": 6.09, "electron_affinity_eV": 4.28, "ionisation_energy_hse06_eV": 6.42, "electron_affinity_hse06_eV": 4.1, "gap_at_face_eV": 1.81, "tensile_surface_stress_averaged_over_directions_N_per_m": 0.8, "outer_atoms_move_out_from_slab_middle_A": {"S": {"least": -0.06, "greatest": 0.44}, "Li": {"least": -0.16, "greatest": -0.06}, "Sn": -0.2}}, "structure": {"cell": {"a": 6.42, "b": 11.128, "c": 12.447, "beta": 99.88}, "sites": [["Li", "4c", 0.25, 0.25, 0], ["Li", "4e", 0, 0.5827, 0.25], ["Li", "8f", 0.2432, 0.0852, 0.5], ["Sn", "4e", 0, 0.2501, 0.25], ["Sn", "4e", 0, 0.9165, 0.25], ["S", "8f", 0.1119, 0.0828, 0.1306], ["S", "8f", 0.1346, 0.4079, 0.1287], ["S", "8f", 0.1351, 0.2424, 0.6305]], "relaxed_in": "r²SCAN", "starting_structure": "a measured one from the Crystallography Open Database", "slab": {"atoms": 144, "thickness_A": 15.8, "surface_cell": {"a": 11.13, "b": 14.95, "gamma": 90.0}}}, "ground_state": {"method": "r²SCAN", "program": "dft", "energy_above_hull_meV_per_atom": 8, "magnetic_order": "none"}, "run_times": {"this_property": ["The learned potential PET-OMat, first guess at the structure, which DFT may not use (24 atoms): 9 s on 4 vCPUs (Intel Xeon).", "The learned potential PET-OMat, screening and relaxations of candidate slabs, 4 runs: from 80 s (at most 128 atoms, 1 face) to 6.3 min (at most 128 atoms, 16 faces) on 16 vCPUs, summing to 15 min.", "r²SCAN relaxation in a fixed cell, 6 runs (cell with vacuum): from 26 s (48 atoms, 6 k-points, 5 steps) to 1.8 min (144 atoms, 4 k-points, 8 steps) on 16 vCPUs, summing to 6.2 min.", "r²SCAN single point, 10 runs: from 12 s (48 atoms, 16 k-points) to 54 s (144 atoms, 4 k-points, cell with vacuum) on 16 vCPUs, summing to 4.8 min.", "r²SCAN single point, 2 runs (24 atoms, 40 k-points): 19 to 20 s each on 4 vCPUs (AMD EPYC).", "r²SCAN single point with band energies, 3 runs (cell with vacuum): from 72 s (96 atoms, 8 k-points, bands at 17 k-points) to 2.5 min (144 atoms, 4 k-points, bands at 14 k-points) on 16 vCPUs (AMD EPYC), summing to 6.1 min.", "r²SCAN single point with band energies, 2 runs (24 atoms, 24 k-points, bands at 1 k-point): 13 to 14 s each on 4 vCPUs (AMD EPYC).", "HSE06 single point with band energies (24 atoms, 24 k-points, bands at 6 k-points): 32 s on 16 vCPUs (AMD EPYC).", "HSE06 single point, 3 runs (cell with vacuum): from 46 s (48 atoms, 4 k-points) to 2.2 min (96 atoms, 2 k-points) on 16 vCPUs (AMD EPYC), summing to 5.0 min.", "Together these used 10 vCPU-hours.", "These runs were for 3 cuts of its faces together."]}}